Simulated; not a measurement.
{"formula": "Sc2HfVO6", "space_group": "R3", "property": "electric field gradients and quadrupole couplings", "method": {"name": "r²SCAN+U (U = 1 eV on V)", "program": "dft", "known_error": "In our tests on 74 crystals, none a known magnet or with a U, 83 quadrupole couplings lay typically 10% from the measured ones, but small ones can be far off, and in four salts with nearly degenerate d orbitals Fe's Mössbauer splittings were mostly 1.6 to 3 times too large."}, "notes": ["The gradients are for atoms at rest. Vzz is the tensor's principal value of largest size. A coupling is the size of eQVzz/h, for the isotope's tabulated quadrupole moment Q (Stone, IAEA, INDC(NDS)-0833, 2021). A site's number counts its element's sites in the structure's order.", "Spin–orbit coupling is left out, which can move the gradients at and beside Hf. In our tests it moved some heavy elements' by next to nothing, and Bi's in Bi₂Se₃ by over half.", "The gradients are those of the magnetic state, whose order, uneven filling of the orbitals or slight distortion can give a site a gradient or an asymmetry that the structure's symmetry forbids. Where it makes a site's atoms differ, the largest is given. An NQR line leaves out the hyperfine field of that order, which would split it.", "The remaining notes are on the crystal's structure and ground state.", "In our tests on oxides, the gap in r²SCAN with a U missed measured ones by 0.5 eV on average, and was about as often too wide as too narrow.", "r²SCAN+U can choose the wrong magnetic order, or give one to a crystal that really has none."], "caution": "Some of these results are doubtful; see the notes after them.", "structure": {"cell": {"a": 5.333, "c": 14.326}, "sites": [["Sc", "3a", 0, 0, 0], ["Sc", "3a", 0, 0, 0.4956], ["Hf", "3a", 0, 0, 0.2076], ["V", "3a", 0, 0, 0.7025], ["O", "9b", 0.0061, 0.7091, 0.1052], ["O", "9b", 0.0312, 0.3581, 0.2695]], "relaxed_in": "r²SCAN+U (U = 1 eV on V)", "starting_structure": "a calculated one from the Alexandria database"}, "values": {"sites": {"Sc1": {"Vzz_1e21_V_per_m2": 1.0, "asymmetry": 0.0, "isotope": "45Sc", "quadrupole_coupling_size_MHz": 5.31, "highest_NQR_line_MHz": 1.14}, "Sc2": {"Vzz_1e21_V_per_m2": 2.67, "asymmetry": 0.0, "isotope": "45Sc", "quadrupole_coupling_size_MHz": 14.2, "highest_NQR_line_MHz": 3.05}, "Hf": {"Vzz_1e21_V_per_m2": 9.86, "asymmetry": 0.0, "isotope": "177Hf", "quadrupole_coupling_size_MHz": 804, "highest_NQR_line_MHz": 172}, "V": {"Vzz_1e21_V_per_m2": 0.39, "asymmetry": 0.06, "Vzz_axis": "along c", "isotope": "51V", "quadrupole_coupling_size_MHz": 0.485, "highest_NQR_line_MHz": 0.104}, "O1": {"Vzz_1e21_V_per_m2": 2.02, "asymmetry": 0.98, "isotope": "17O", "quadrupole_coupling_size_MHz": 1.25, "highest_NQR_line_MHz": 0.332}, "O2": {"Vzz_1e21_V_per_m2": -1.81, "asymmetry": 0.22, "isotope": "17O", "quadrupole_coupling_size_MHz": 1.12, "highest_NQR_line_MHz": 0.333}}}, "ground_state": {"method": "r²SCAN+U", "program": "dft", "energy_above_hull_meV_per_atom": 47, "magnetic_order": "antiferromagnetic"}, "notes_on_the_results": {"notes": ["By Löwdin's projections, V's d orbitals hold 3.53 electrons, and dxy + dx²−y² − (dxz + dyz)/2 − dz² is −0.01, with z along the axis of Vzz. These counts move charge from anions to cations, so they compare only between sites with like neighbours, and to about 0.03 electron. A positive imbalance makes Vzz more positive, but uneven p orbitals, which aren't counted, often outweigh it.", "Where the asymmetry is near 1, Vzz's sign and axis say little."]}, "run_times": {"this_property": ["r²SCAN+U single point with electric field gradients (20 atoms, 200 k-points, spin-polarised): 1.8 min on 16 vCPUs (AMD EPYC).", "r²SCAN+U single point (20 atoms, 200 k-points, spin-polarised): 2.3 min on 16 vCPUs (AMD EPYC).", "Together these used 66 vCPU-minutes."]}}